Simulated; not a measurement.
{"formula": "Ag3Sc3ZrS8", "space_group": "R-3m", "property": "dielectric response", "method": {"name": "r²SCAN perturbation theory, at 0 K", "program": "dft"}, "notes": ["In our tests on crystals that have gaps under 1.5 eV and no Pb or Bi, the electronic permittivity was up to 40% off.", "The indices and the reflectance, at normal incidence, hold well below the gap and above the vibrations, and the polarisability is by Clausius and Mossotti's relation. A single permittivity is a mean over directions, and the single index and the reflectance follow from the mean electronic permittivity. The principal indices are listed lowest first, and the birefringence is their spread.", "Tensors have x along a and y in the plane of a and b, and a Born tensor is that of the atom at its site's listed position, with a row for each direction of the field. An element's sites are numbered in the structure's order.", "The listed frequencies are harmonic, at Γ and transverse, with each degenerate set given once. Stability away from Γ wasn't calculated.", "The remaining notes are on the crystal's structure and ground state.", "r²SCAN puts Cu's and Ag's filled d levels too high, so such a compound's gap is typically 0.6 to 1.1 eV too narrow, and can close."], "caution": "Some of these results are doubtful; see the notes after them.", "structure": {"cell": {"a": 7.498, "c": 19.042}, "sites": [["Ag", "9d", 0.5, 0, 0.5], ["Sc", "9e", 0.5, 0, 0], ["Zr", "3a", 0, 0, 0], ["S", "6c", 0, 0, 0.2582], ["S", "18h", 0.1661, 0.8339, 0.0746]], "relaxed_in": "r²SCAN", "starting_structure": "a calculated one from the Alexandria database"}, "values": {"static_permittivity": 28.2, "electronic_permittivity": 7.71, "ionic_permittivity": 20.5, "refractive_index": 2.78, "principal_refractive_indices": [2.617, 2.854, 2.854], "birefringence": 0.236, "reflectance_below_the_gap": 0.221, "electronic_polarisability_Å3_per_formula_unit": 51.0, "static_permittivity_tensor": [[35.8, 0, 0], [0, 35.8, 0], [0, 0, 12.9]], "electronic_permittivity_tensor": [[8.14, 0, 0], [0, 8.14, 0], [0, 0, 6.85]], "born_charges_e": [{"site": "Ag", "mean": 1.43, "tensor": [[1.19, 0, 0], [0, 1.43, -0.06], [0, -0.06, 1.66]]}, {"site": "Sc", "mean": 3.92, "tensor": [[5.3, 0, 0], [0, 4.16, 0.44], [0, 0.43, 2.3]]}, {"site": "Zr", "mean": 5.12, "tensor": [[5.96, 0, 0], [0, 5.96, 0], [0, 0, 3.44]]}, {"site": "S1", "mean": -2.67, "tensor": [[-2.95, 0, 0], [0, -2.95, 0], [0, 0, -2.1]]}, {"site": "S2", "mean": -2.64, "tensor": [[-3.09, 0.11, 0.15], [0.11, -2.97, -0.08], [0.05, -0.03, -1.86]]}], "infrared_active_frequencies_cm-1": [25, 34, 35, 38, 50, 93, 102, 113, 185, 190, 202, 220, 267, 270, 308, 312, 312], "permittivity_that_each_adds": [1.63, 1.7, 0.93, 0.07, 0.02, 1.2, 2.84, 0.47, 6.27, 0.0, 3.82, 0.75, 0.01, 0.0, 0.25, 0.46, 0.02], "other_optical_frequencies_cm-1": [6, 140, 198, 202, 203, 205, 221, 240, 298, 303, 312], "highest_polar_longitudinal_frequency_cm-1": 357}, "ground_state": {"method": "r²SCAN", "program": "dft", "energy_above_hull_meV_per_atom": 42, "magnetic_order": "none"}, "notes_on_the_results": {"notes": ["Of the 20.5 that the ions add to the mean permittivity, 6.27 comes from the vibration at 185 cm⁻¹ (kinetic energy 66% S, 18% Sc and 14% Zr), 3.82 from that at 202 cm⁻¹ (50% Sc and 48% S) and 2.84 from that at 102 cm⁻¹ (43% Sc, 29% Zr and 18% S). The lowest vibration that adds 0.1 or more is at 25 cm⁻¹ (73% Ag and 12% S), and adds 1.63. The polar vibrations' mean frequency, weighted by what each adds and taken over inverse squares, is 61 cm⁻¹.", "The lowest optical vibration's kinetic energy is 99% Ag, and the highest one's 100% S.", "The lowest frequency is too near zero to tell whether the crystal would distort, since for such a vibration a real one under 20 cm⁻¹ can't be told from an imaginary one.", "The structure's symmetry forbids piezoelectricity."], "on_the_method": {"known_error": "In our tests against measurements, in r²SCAN, electronic permittivities over 5, in transition metals' compounds, were typically 16% too high (12 crystals), and static ones from 20 to 40 were 16% off (20, mostly measured at room temperature)."}}, "run_times": {"this_property": ["r²SCAN DFPT Γ-point phonons, permittivity and Born charges with their ground state (15 atoms, 4×4×4 k-mesh, further k-points of its own for the field's response): 65 s on 16 vCPUs (Intel Xeon).", "r²SCAN DFPT Γ-point phonons with their ground state (15 atoms, 6×6×6 k-mesh): 2.8 min on 16 vCPUs (Intel Xeon).", "Together these used 62 vCPU-minutes."]}}